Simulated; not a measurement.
{"material": "amorphous ErLaO₃ on Si", "family": "amorphous insulators on silicon, germanium and other cubic channels", "design": {"channel": "Si", "host": "La", "guest": "Er", "share": 0.5, "nitrogen": 0}, "what": "one cell of amorphous ErLaO₃", "formula": "Er19La19O57", "method": "Quenched from the melt with the learned potential PET-MAD, which also gave the vibrations, and relaxed with its cell in r²SCAN (our DFT code). The gap with vibrations is from one snapshot, so its difference from the gap at rest is noisy. A gap is at Γ. It passes over one filled level for every 20 anions, and up to as many empty ones that are spread over fewer than ten atoms. The optical permittivity is from r²SCAN in VASP.", "check_against_measurements": {"summary": "This method failed its check, against internal photoemission from one group on 12 channels and photoemission from seven groups on silicon. Between channels, a change in the insulator's conduction edge over the channel's valence edge was 0.68 eV off (root mean square), where 0.5 was allowed and predicting no change gives 0.70. A change of insulator was 0.69 eV off for electrons, against 0.64, and 0.87 for holes, against 0.92. Without silica, both were about twice as far off as predicting no change. Against internal photoemission, the conduction edges of insulators other than silica lay 0.5 eV too low on silicon, on average, and 0.5 eV too high on germanium. Barriers for holes were 0.7 eV too high on average, and Al₂O₃'s and HfO₂'s on silicon 0.9 to 2.3 eV too high. Nine of the alloy channels weren't compared, SiGe among them. The channel's gap, which the barrier for electrons subtracts, is unchecked, as are the density, the permittivity and the bonds.", "properties": {}}, "known_limit": "Where our DFT code holds a lanthanide's 4f shell in the core, it uses pslibrary's PAW files with an added f projector. That projector was set by agreement with VASP, so a repeat in VASP isn't wholly independent.", "caveats": ["The learned potential treated Er as Y. DFT has Er with its 4f shell in the core, so the edges leave out any 4f levels.", "By our own rule, a cell is partly crystallised if its cations' strongest Bragg peak is over half a perfect crystal's. Glassy ones have 0.15 to 0.4 of it, and some lie between.", "The hybrid's gaps of these glasses can miss those of real films by about 2 eV either way. Silica's is 9.9 eV against a measured 8.9 (Afanas'ev and Stesmans, 2000)."], "quench_ps": 14.1, "partly_crystallised": false, "density_g_cm3": 7.121, "optical_permittivity_zz": 3.912, "gap_ev": {"r2scan": 3.7, "hse06": 4.691, "dielectric_dependent_pbe0": 5.474, "dielectric_dependent_pbe0_with_vibrations": 5.11}, "cations": {"Er": {"anions_around": 5.895, "median_bond_angstrom": 2.241}, "La": {"anions_around": 6.316, "median_bond_angstrom": 2.447}}, "largest_force_left_ev_angstrom": 0.02, "structure_from_learned_potential": {"lattice_angstrom": [[11.762, 0.0, 0.0], [0.0, 11.762, 0.0], [0.0, 0.0, 11.762]], "sites_fractional": [["O", 0.5075, 0.9993, 0.0316], ["Er", 0.5533, 0.564, 0.9259], ["O", 0.9255, 0.8677, 0.0269], ["O", 0.9206, 0.6928, 0.8357], ["Er", 0.8875, 0.1023, 0.7818], ["O", 0.6609, 0.4739, 0.0481], ["O", 0.5539, 0.4269, 0.5788], ["O", 0.602, 0.294, 0.3305], ["O", 0.9691, 0.4166, 0.9798], ["O", 0.6358, 0.7263, 0.9987], ["O", 0.788, 0.0605, 0.6155], ["O", 0.3218, 0.0208, 0.3727], ["O", 0.8199, 0.9016, 0.4134], ["La", 0.4431, 0.1828, 0.4186], ["Er", 0.6413, 0.9566, 0.6694], ["Er", 0.3672, 0.2912, 0.9258], ["O", 0.0344, 0.2487, 0.4191], ["La", 0.1924, 0.3735, 0.3575], ["O", 0.9725, 0.6918, 0.5636], ["O", 0.1965, 0.7187, 0.7429], ["La", 0.9342, 0.8913, 0.5797], ["Er", 0.661, 0.6507, 0.1751], ["Er", 0.178, 0.8838, 0.3558], ["La", 0.3832, 0.6327, 0.3732], ["O", 0.9113, 0.437, 0.7234], ["La", 0.7244, 0.0815, 0.4078], ["O", 0.2429, 0.7467, 0.4894], ["O", 0.696, 0.5441, 0.7952], ["O", 0.7627, 0.2569, 0.8493], ["O", 0.4928, 0.7317, 0.511], ["La", 0.4594, 0.8373, 0.9397], ["Er", 0.6904, 0.7689, 0.4312], ["O", 0.0045, 0.1666, 0.9113], ["La", 0.9082, 0.2815, 0.2665], ["O", 0.578, 0.7753, 0.2801], ["O", 0.5663, 0.5381, 0.3004], ["La", 0.3509, 0.3895, 0.6401], ["La", 0.5724, 0.6188, 0.6504], ["O", 0.1053, 0.975, 0.2022], ["O", 0.2706, 0.845, 0.9874], ["O", 0.4035, 0.6309, 0.0227], ["O", 0.4314, 0.4503, 0.8336], ["La", 0.9206, 0.8875, 0.2264], ["La", 0.0853, 0.1251, 0.0777], ["O", 0.7462, 0.6003, 0.5139], ["O", 0.2592, 0.0073, 0.6412], ["La", 0.0803, 0.809, 0.8913], ["Er", 0.4711, 0.9039, 0.3555], ["La", 0.3332, 0.8239, 0.6465], ["O", 0.2239, 0.4107, 0.9532], ["O", 0.1454, 0.6366, 0.9913], ["La", 0.3793, 0.0849, 0.1508], ["O", 0.0479, 0.4866, 0.4734], ["Er", 0.393, 0.1009, 0.7256], ["La", 0.5056, 0.3824, 0.1904], ["O", 0.9607, 0.9332, 0.773], ["Er", 0.8526, 0.6148, 0.6867], ["O", 0.3302, 0.798, 0.2671], ["Er", 0.9323, 0.6173, 0.3875], ["Er", 0.2636, 0.7076, 0.1177], ["O", 0.2776, 0.2456, 0.7656], ["O", 0.2764, 0.2554, 0.5089], ["Er", 0.6798, 0.4376, 0.424], ["O", 0.0671, 0.9765, 0.475], ["Er", 0.1425, 0.1263, 0.5475], ["La", 0.6495, 0.2759, 0.6819], ["Er", 0.8082, 0.4281, 0.9033], ["Er", 0.28, 0.5812, 0.8597], ["Er", 0.9429, 0.3458, 0.5532], ["O", 0.8443, 0.0985, 0.2466], ["O", 0.4892, 0.238, 0.0633], ["O", 0.8482, 0.4496, 0.3371], ["O", 0.0813, 0.3104, 0.184], ["Er", 0.1139, 0.4707, 0.0802], ["O", 0.2922, 0.5065, 0.4909], ["O", 0.4727, 0.9346, 0.7582], ["La", 0.0828, 0.3312, 0.8195], ["O", 0.5278, 0.1416, 0.6023], ["O", 0.1956, 0.4823, 0.7168], ["O", 0.7219, 0.0055, 0.8451], ["O", 0.5166, 0.2013, 0.8321], ["Er", 0.1476, 0.6085, 0.5816], ["O", 0.5424, 0.0596, 0.2899], ["O", 0.2362, 0.5392, 0.2236], ["O", 0.2621, 0.1542, 0.015], ["O", 0.7237, 0.7846, 0.6734], ["La", 0.6354, 0.1348, 0.9739], ["O", 0.443, 0.6843, 0.7862], ["O", 0.8016, 0.7017, 0.2771], ["La", 0.7893, 0.8212, 0.8986], ["O", 0.0417, 0.7527, 0.3103], ["O", 0.3555, 0.2773, 0.2677], ["O", 0.6023, 0.9355, 0.4859], ["O", 0.0147, 0.2079, 0.6632], ["O", 0.7691, 0.2925, 0.5164]]}, "structure_after_r2scan": {"lattice_angstrom": [[11.441, 0.178, 0.569], [0.178, 11.883, 0.47], [0.569, 0.47, 11.591]], "sites_fractional": [["O", 0.4859, 0.9778, 0.0672], ["Er", 0.5442, 0.5616, 0.9646], ["O", 0.9038, 0.8511, 0.0136], ["O", 0.9206, 0.743, 0.7795], ["Er", 0.892, 0.1, 0.7892], ["O", 0.6565, 0.4412, 0.0486], ["O", 0.5579, 0.4141, 0.5853], ["O", 0.6766, 0.2837, 0.3518], ["O", 0.9501, 0.3918, 0.9883], ["O", 0.627, 0.7024, 0.0388], ["O", 0.7715, 0.0789, 0.611], ["O", 0.3501, 0.984, 0.3393], ["O", 0.8205, 0.9053, 0.4062], ["La", 0.4173, 0.1164, 0.4467], ["Er", 0.6324, 0.96, 0.6712], ["Er", 0.3725, 0.3063, 0.9227], ["O", 0.0391, 0.2502, 0.4471], ["La", 0.1929, 0.3708, 0.3554], ["O", 0.9815, 0.6945, 0.5334], ["O", 0.2018, 0.7193, 0.7277], ["La", 0.9346, 0.8858, 0.5765], ["Er", 0.7018, 0.6315, 0.2013], ["Er", 0.1937, 0.8855, 0.3422], ["La", 0.4124, 0.6484, 0.3671], ["O", 0.9158, 0.4569, 0.7372], ["La", 0.7181, 0.077, 0.3901], ["O", 0.2566, 0.7504, 0.4765], ["O", 0.7041, 0.5736, 0.8245], ["O", 0.7553, 0.2491, 0.8434], ["O", 0.4984, 0.7025, 0.5308], ["La", 0.4274, 0.8245, 0.9615], ["Er", 0.6839, 0.7768, 0.4569], ["O", 0.9858, 0.1449, 0.9217], ["La", 0.8986, 0.2943, 0.3169], ["O", 0.5946, 0.7581, 0.2967], ["O", 0.574, 0.5177, 0.2977], ["La", 0.3508, 0.3781, 0.6144], ["La", 0.5623, 0.5866, 0.6823], ["O", 0.1422, 0.0076, 0.1981], ["O", 0.2343, 0.8403, 0.9819], ["O", 0.3684, 0.6221, 0.0312], ["O", 0.4487, 0.465, 0.8403], ["La", 0.923, 0.8907, 0.2131], ["La", 0.0461, 0.1496, 0.0968], ["O", 0.7372, 0.5988, 0.5302], ["O", 0.2916, 0.0219, 0.6151], ["La", 0.0761, 0.8198, 0.8702], ["Er", 0.4992, 0.9085, 0.2438], ["La", 0.3565, 0.8241, 0.6308], ["O", 0.2152, 0.4204, 0.9571], ["O", 0.1191, 0.6383, 0.9837], ["La", 0.3317, 0.1151, 0.1581], ["O", 0.0531, 0.4899, 0.4755], ["Er", 0.3786, 0.0953, 0.7501], ["La", 0.5532, 0.332, 0.2133], ["O", 0.0182, 0.9807, 0.7166], ["Er", 0.8508, 0.6245, 0.6744], ["O", 0.3453, 0.7872, 0.2225], ["Er", 0.9753, 0.6179, 0.3501], ["Er", 0.2098, 0.7021, 0.1279], ["O", 0.2841, 0.2544, 0.7732], ["O", 0.2643, 0.2434, 0.518], ["Er", 0.6886, 0.4548, 0.4355], ["O", 0.0841, 0.9767, 0.4678], ["Er", 0.123, 0.1118, 0.5708], ["La", 0.6577, 0.2495, 0.6694], ["Er", 0.7966, 0.4125, 0.9011], ["Er", 0.2741, 0.584, 0.8603], ["Er", 0.9617, 0.3616, 0.5825], ["O", 0.8715, 0.1123, 0.2362], ["O", 0.4801, 0.2438, 0.0606], ["O", 0.8403, 0.4926, 0.2944], ["O", 0.0767, 0.3168, 0.1996], ["Er", 0.0769, 0.4715, 0.0776], ["O", 0.2954, 0.5074, 0.4668], ["O", 0.4638, 0.9327, 0.7787], ["La", 0.0921, 0.3222, 0.8352], ["O", 0.5142, 0.1377, 0.6131], ["O", 0.206, 0.4861, 0.7125], ["O", 0.7213, 0.9892, 0.8447], ["O", 0.5081, 0.1844, 0.8374], ["Er", 0.1565, 0.6134, 0.5739], ["O", 0.5719, 0.0755, 0.2639], ["O", 0.1278, 0.5502, 0.2308], ["O", 0.2405, 0.1831, 0.0065], ["O", 0.7235, 0.7976, 0.6522], ["La", 0.6204, 0.118, 0.977], ["O", 0.4372, 0.6958, 0.8004], ["O", 0.8299, 0.7222, 0.2774], ["La", 0.7654, 0.7991, 0.901], ["O", 0.0745, 0.7717, 0.2665], ["O", 0.3678, 0.261, 0.2882], ["O", 0.578, 0.9371, 0.4951], ["O", 0.0153, 0.2192, 0.6898], ["O", 0.8013, 0.3357, 0.5243]]}, "run_times": ["r²SCAN and HSE06 on the channel's crystal in our DFT code (8 atoms): 26 s on 16 vCPUs (Intel Xeon).", "melt, quench and vibrations of the glass with PET-MAD, 6 runs (95 atoms): 1,149 to 1,726 s each on 4 vCPUs (AMD EPYC).", "r²SCAN relaxation of the glass in our DFT code, 6 runs (95 atoms): 202 to 546 s each on 16 vCPUs (AMD EPYC, Intel Xeon).", "levels of the glass in our DFT code, once with HSE06 and twice with dielectric-dependent PBE0, 6 runs (95 atoms): 272 to 396 s each on 16 vCPUs (AMD EPYC).", "melt and quench of the insulator on the channel with PET-MAD, 10 runs (209 atoms): 539 to 1,199 s each on 16 vCPUs (AMD EPYC, Intel Xeon).", "r²SCAN relaxation of the stack in our DFT code, 10 runs (209 atoms): 156 to 407 s each on 16 vCPUs (AMD EPYC, Intel Xeon)."]}